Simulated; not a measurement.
{"material": "amorphous Si₅₀Al₂₉B₂₁ oxide", "nominal_atomic_percent": {"Al": 10.55, "B": 7.64, "O": 63.64, "Si": 18.18}, "how_its_cells_were_made": "The learned potential PET-MAD-S 1.6 cooled 6 melts of about 99 atoms (starting temperature 4200 to 4500 K) at 110 to 120 K/ps, with its pressure corrected to DFT's, to 45% of their starting temperature, and then to 300 K in a few ps. VASP, in r²SCAN+rVV10 without spin, then relaxed each glass's atoms and volume at 0 K. Springs kept the hot anions from pairing. So fast a quench leaves more disorder than a real glass has, and the composition may really crystallise or unmix.", "cell": "Number 3 of 6. One cell's values scatter about the glass's.", "atoms_in_the_cell": {"Al": 10, "B": 8, "O": 63, "Si": 18}, "structure": {"method": "A learned potential's quench, last relaxed in r²SCAN+rVV10 by our DFT code.", "cubic_cell_side_angstrom": 11.094, "positions_angstrom": {"Al": [[0.87, 1.88, 5.2], [4.6, 2.48, 7.48], [7.16, 9.65, 10.18], [0.18, 8.25, 4.32], [8.16, 6.95, 9.3], [1.64, 2.83, 8.73], [3.17, 8.79, 4.81], [6.14, 1.78, 5.26], [1.62, 10.88, 3.61], [9.44, 5.19, 0.59]], "B": [[7.99, 10.75, 5.47], [4.44, 7.49, 6.94], [10.13, 9.29, 10.29], [8.49, 6.24, 2.99], [3.59, 0.45, 5.39], [3.12, 4.2, 10.81], [5.64, 5.62, 8.22], [10.22, 0.54, 5.04]], "O": [[6.44, 2.38, 10.26], [3.91, 4.46, 5.33], [8.57, 3.55, 8.18], [5.61, 4.18, 8.03], [8.85, 10.25, 10.5], [5.99, 3.23, 4.37], [0.1, 0.67, 3.99], [10.26, 4.96, 6.48], [2.28, 0.8, 5.14], [6.49, 2.31, 6.94], [9.21, 5.37, 2.28], [7.39, 8.56, 8.74], [9.87, 10.83, 1.74], [2.43, 3.28, 10.16], [7.52, 7.34, 6.43], [0.04, 7.35, 7.16], [0.0, 5.49, 0.27], [1.71, 7.44, 1.05], [1.18, 1.17, 8.68], [9.73, 8.21, 9.33], [7.51, 4.74, 6.27], [9.33, 10.61, 5.11], [6.72, 8.53, 0.3], [4.0, 10.32, 5.05], [2.78, 0.48, 2.5], [5.31, 8.55, 7.13], [8.7, 3.78, 10.99], [4.61, 6.31, 7.66], [4.44, 0.92, 0.38], [4.33, 3.9, 0.27], [0.11, 10.02, 9.75], [2.88, 3.19, 7.35], [1.06, 7.01, 9.58], [3.47, 7.62, 6.03], [1.43, 9.38, 4.74], [10.1, 8.56, 3.14], [6.61, 3.6, 1.47], [4.6, 4.76, 2.76], [7.24, 0.56, 4.83], [1.1, 9.63, 2.19], [7.59, 7.14, 2.43], [5.81, 6.06, 0.8], [3.35, 9.61, 0.83], [6.78, 6.01, 8.79], [1.45, 3.46, 5.1], [7.5, 9.97, 6.48], [1.78, 5.47, 6.67], [8.57, 6.24, 4.37], [6.14, 10.92, 9.8], [4.41, 1.54, 8.87], [4.47, 1.41, 5.91], [1.83, 0.45, 0.03], [9.67, 5.9, 8.77], [0.17, 3.75, 8.53], [10.47, 1.22, 10.68], [5.94, 5.94, 4.68], [10.35, 8.64, 0.45], [2.69, 5.5, 10.95], [0.4, 6.63, 4.71], [8.28, 6.51, 11.03], [10.44, 1.49, 5.98], [3.18, 8.26, 3.14], [8.09, 1.4, 0.85]], "Si": [[5.33, 4.59, 1.32], [6.9, 8.65, 7.16], [1.32, 6.31, 11.05], [10.56, 9.38, 1.85], [7.38, 6.09, 5.4], [7.04, 7.1, 0.91], [0.67, 0.44, 10.0], [2.51, 4.18, 6.06], [5.12, 4.57, 4.26], [9.31, 0.47, 0.4], [2.46, 8.64, 1.76], [7.14, 3.71, 7.43], [0.35, 6.04, 6.19], [10.83, 7.17, 8.73], [3.13, 0.16, 0.94], [7.49, 2.83, 0.32], [9.95, 4.39, 7.98], [5.33, 1.17, 10.12]]}}, "density": {"method": "The volume that VASP's r²SCAN+rVV10 gave after the learned potential's quench.", "known_error": "It was 4% from the measured density (root mean square) in 45 oxide glasses and dense films.", "g_per_cm3": 2.27}, "thermal_conductivity": {"method": "Calculated by the harmonic theory of Allen and Feldman, in r²SCAN+rVV10 without spin, by our plane-wave PAW DFT code. That relaxed the cell's atoms again at its volume, to 0.003 eV/Å, and found its force constants by perturbation theory, at 500 eV and Γ. They were interpolated to 4×4×4 wavevectors, with the long-ranged forces of the Born charges. A mode's diffusivity sums its couplings to the others by the heat flux, and we gave that sum's delta function a Gaussian's standard deviation of 1.6 meV, which is four spacings of the lower half of the modes. The modes have Bose–Einstein statistics, and the structure is frozen at every temperature. Anharmonicity, the long free paths of sound waves, any electrons' heat and a film's interfaces are left out.", "known_error": "It usually reads low, and it failed its check on films. For about 55 bulk oxide glasses at room temperature, it gave a median 0.8 of the measured value, and 0.65 to 1.1 for eight in ten. About a quarter of those were measured as diffusivities, which we multiplied by our own heat capacities. For 19 oxide and nitride films the median was 0.8 too, but that range was 0.5 to 1.6, and it predicted the changes between one laboratory's films no better than assuming none. In–Zn and In–Ga–Zn oxides read 0.45 to 0.75, and no oxide of Hf or Zr could be checked. Other temperatures are nearly unchecked, and the cold values can be much lower still, as Si₃N₄'s was at 100 K.", "at_300_k_w_per_m_k": 0.754, "along_x_y_and_z_at_300_k_w_per_m_k": [0.793, 0.792, 0.676], "by_temperature_w_per_m_k": {"100 K": 0.354, "150 K": 0.503, "200 K": 0.611, "250 K": 0.692, "300 K": 0.754, "400 K": 0.84, "500 K": 0.894, "600 K": 0.93}}, "dielectric_response": {"method": "Perturbation theory in r²SCAN+rVV10 by our DFT code, on a shifted 2×2×2 mesh, with the ions' part from the harmonic modes at Γ. One soft mode can dominate that part in a cell.", "known_error": "These weren't themselves checked against measurements. In 356 oxide cells both constants were a median 2% above those of a method in VASP, whose static constant erred by about 25% against measured oxides. That one was 1.6 to 1.8 times too high for five of nine films with much La or Zr, and only 0.4 to 0.6 of the four highest measured constants, those of Nb₂O₅, SrTa₂O₆, LaLuO₃ and a bismuth borate.", "electronic_dielectric_constant": 2.24, "static_dielectric_constant": 4.42, "mean_born_charges_e": {"Al": 2.69, "B": 2.21, "O": -1.61, "Si": 3.15}}, "run_times": ["r²SCAN+rVV10 relaxation, perturbation theory with a field and Allen–Feldman sums in our DFT code (99 atoms): 336 s on 16 vCPUs (AMD EPYC)."]}